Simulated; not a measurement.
{"defect": "C in place of Ga", "passivant": "H", "place": "1.3 Å into the GaN from interface 1, the Ga face, (0001), of GaN under SiO₂", "stack": "SiO₂ on the polar faces of GaN", "series": ["H beside C on the Ga site of GaN in a stack of SiO₂ on the polar faces of GaN, by its depth at interface 1, the Ga face, (0001), of GaN under SiO₂"], "model": "The clean cell has 266 atoms and is 11.5 × 11.5 Å in the plane. It repeats 12 Å of GaN and 13 Å of amorphous SiO₂, with no vacuum. In the plane the GaN has r²SCAN's lattice constant (a = 3.184 Å). The film is one small, fully bonded network of about 2.3 g/cm³, which stands in for the glass. Interface 1 has 12 Ga–O bonds to the film. Interface 2 has seven N–Si and four N–Ga bonds to the film, with four Ga atoms in the film beside it. Both faces' bonding was chosen by counting electrons, to fill every bond and to offset the crystal's polarisation. The cell has one threefold Ga atom and three threefold O atoms. The cell is one of 48 networks that were annealed by switching bonds under a model of springs, with six H atoms on chosen sorts of site. The learned potential PET-MAD relaxed the lowest, and r²SCAN chose among eight for a low energy, a clean gap, a small field in the channel and a usual density. The cell was aged until 47 anneals and pushes with PET-MAD proposed nothing that r²SCAN put 0.01 eV lower. r²SCAN then relaxed its atoms and its period. A real interface has many local structures, and this is only one.", "method": "Plane-wave PAW DFT in our DFT code, with waves that fade out about a cutoff of 510 eV and end at 561, the one k-point (¼, ¼, ¼) and 0.01 eV of Gaussian smearing. The meta-GGA r²SCAN and the screened hybrid HSE06 each relaxed all the atoms, at a fixed lattice. The learned potential PET-MAD, which knows no charge, relaxed 102 starts of the bare defect and 84 with the passivant, and proposed their forms. Rough neutral single points, and then the relaxed states' orbitals, suggested which charges could be stable with the Fermi level between about -1.0 and 4.8 eV on HSE06's scale below. No charge past ±4 was tried, nor past ±2 in a cell that differs from the clean one only by an O atom or an added H. r²SCAN relaxed the likeliest forms, and any that were built by rule, with the charge +3, +2, +1, 0, −1, −2 or −3 when bare and +4, +3, +2, +1, 0, −1 or −2 with the passivant. In each charge that the bare defect or the passivated one held, it also relaxed any new form among the lowest two that another learned potential found from those forms and 32 or more distortions. For the bare and the passivated defect that search had two rounds, whose starts and forms are counted together, repeats included. The second had more and other distortions, and handed up to twice as many forms to r²SCAN. Since the first binding energies suggested that the two cells had settled differently, each was then also started from the other's stable states, with the passivant taken out or put in as ions. HSE06 relaxed the lowest of them, and further starts. Each charge's lowest state was then solved again with a free spin and a search for lower electronic states. A charge counts only if it stays at the defect, and its periodic images are removed by this study's own solution of Komsa and Pasquarello's model for layered dielectrics. The single points are only of the charges that HSE06 holds. So small a cell can't show a shallow level. A layer's band edges are calculated apart, in the same functional on a k-mesh, and lined up by the potential at its inner atoms. They are the bulk material's, and lack a thin layer's confinement, though a monolayer's are those of the lone sheet. A crystal's have r²SCAN's shift from spin–orbit coupling, which nothing else has, and a glass's lie in the tails of its bands. No energy has vibrations or temperature.", "known_errors": "Against 10 measured activation energies of H₂'s reaction with dangling bonds and of the H's loss, with zero-point terms, HSE06 was 0.35 eV off on average (16% of their size). That missed our marks, but beat predicting no change between like cases. The others' mean misses were: HISS 0.36 eV (17%), r²SCAN 0.39 eV (18%). At the Si and Ge of a channel, its barriers counted from H₂ in the gas were on average 0.33 eV too low (21%), and its energies to free an H atom 0.48 eV too high (18%). Some of the measured barriers count from H₂ dissolved in the oxide, which could move that first error by 0.1 eV (6%) either way. Those are all in Si, SiGe, SiC or SiO₂, and no other material's, passivant's or step's energy was checked. r²SCAN's anharmonic X–H stretches were on average 2.6% from 12 measured ones, some of them on free surfaces. That failed our check, as it did no better between like cases than predicting no change. Against 10 measured levels of dangling bonds at Si and SiC under SiO₂, HSE06 was 0.58 eV off on average (28% of the gap). That failed our check, as it did no better between like cases than predicting no change. On Si its +1/0 levels were on average 0.31 eV too low (28%), and its 0/−1 levels 0.13 eV too high (12%). On SiC those of a C adatom over a second-layer C, which may not be the measured centre, were 2.01 eV too high (62%). On the hollow site, which was tried afterwards, its +1/0 level was 0.43 eV too low (13%), and its 0/−1 level 0.92 eV too high (28%). Against 46 measured levels of main-group defects in bulk crystals, placed in the middle of such stacks' channels, HSE06 gave a value for 43, and was 0.13 eV off on average (7% of the gap). That missed our marks, but beat predicting no change between like cases. Against 24 measured levels of transition metals placed likewise, HSE06 was 0.18 eV off on average (13% of the gap). That passed our check. Against 9 measured levels in insulators, which are less surely assigned, HSE06 gave a value for 7, and was 0.54 eV off on average (8% of the insulator's calculated gap), mostly too low. That missed our marks, but beat predicting no change between like cases. Against 36 measured valence offsets at insulators, HSE06 was 0.73 eV off on average (36% of their size), mostly too low. That missed our marks, but beat predicting no change between like cases. HSE06's isotropic hyperfine couplings were a median of 22% from 9 measured ones. That missed our marks, but beat predicting no change between like cases. This stack's HSE06 barrier for holes from GaN into amorphous SiO₂, at its (0001) face, is 1.16 eV (53%) under the median of 4 laboratories' measurements, which span 1.4 eV. This stack's HSE06 barrier for holes from GaN into amorphous SiO₂, at its (000-1) face, is 1.60 eV (60%) under the median of 2 laboratories' measurements, which span 1.1 eV. This stack's HSE06 barrier for electrons from GaN into amorphous SiO₂, at its (0001) face, is 0.31 eV (11%) over one laboratory's measurement. This stack's HSE06 barrier for electrons from GaN into amorphous SiO₂, at its (000-1) face, is 1.10 eV (52%) over one laboratory's measurement. A 4×4 k-mesh moved r²SCAN's formation energies of seven defects by up to 0.03 eV (about 1%) in a stack on Si that is 12 Å wide, and a Si vacancy's by 0.18 eV (about 5%) in one of 11 Å. The search for forms had one round unless the method says two, and it can miss a lower one, above all in a glass. After one round, a harder search put some charge over 0.1 eV lower in r²SCAN in 18 of 70 random defects, by 0.55 eV on average (19% of those formation energies) and up to 1.3. After two, a third round did so in 8 of 50 others, by 0.47 eV on average (23% of those formation energies) and up to 1.0. A state with fewer than two unpaired electrons had our DFT code's light search for lower electronic states, and its standard one lowered none of 180 such states. In 139 defects, VASP's r²SCAN levels on the same structures differed by 0.02 eV on average (0.8% of the first layer's HSE06 gap). In 73 cases drawn at random, a wider search from another seed found a passivated form over 0.1 eV lower in r²SCAN for 21, by up to 3.44 eV (74% of its binding energy). In 69 cases, VASP's r²SCAN binding energy on the same structures differed by 0.03 eV on average (0.5%).", "notes": ["The lone interstitial: In HSE06's charge +1 it brings the new bonds N8–Ga53 and N68–H267. In HSE06's charge −1 it brings the new bonds Ga48–H267, Ga55–H267 and Ga58–H267.", "At a level outside the gap of GaN, one of the two charges would in time give its carrier to those bands. It stays at the defect here, since this thin cell's gap is wider or its own atoms hold it.", "Bare: In HSE06 these atoms have left their sites in the clean stack, by up to 2.0 Å: in charge +3, +2, +1, 0 and −2, O241; in charge −1, C267. The energies and levels of such a charge include that rearrangement.", "Bare: In HSE06's charge +3 the stack's own anions have bonded to each other (N133–O241), which takes two holes. A level that makes such a bond may be the stack's own, and the search reaches it beside only some defects.", "Bare: In charge −1 it lies 0.3 Å into the GaN from interface 1, the Ga face, (0001), of GaN under SiO₂.", "With the passivant: In HSE06 these atoms have left their sites in the clean stack, by up to 1.9 Å: in charge +4 and +3, O241; in charge +2 and +1, C267 and O241; in charge 0, −1 and −2, C267. The energies and levels of such a charge include that rearrangement.", "With the passivant: In charge +4 it lies 0.3 Å into the amorphous SiO₂ from interface 1, the Ga face, (0001), of GaN under SiO₂.", "With the passivant: In charge +3 it lies 0.4 Å into the amorphous SiO₂ from interface 1, the Ga face, (0001), of GaN under SiO₂."], "conventions": "Edges, levels and orbitals count from each functional's own valence edge of GaN, where that layer comes nearest to the bare defect, though a lone interstitial inside that layer counts from the edge at its own place. A built-in field makes that edge vary with depth, which moves any energy that changes the charge. A binding energy is what it takes to remove the passivant, and a reaction energy is negative where passivation gives energy off. An energy at an edge or at mid-gap has the Fermi level there in GaN, and each defect in its lowest held charge. Atoms keep their numbers in the clean stack, added ones follow those, and z runs across the layers. Each near atom is at its periodic image nearest the defect, so a bond may cross the cell's edge. An IAO charge is an atom's charge in our DFT code's intrinsic atomic orbitals.", "band_edges_eV": {"HSE06": {"GaN": {"valence": 0.0, "conduction": 3.21}, "amorphous SiO₂": {"valence": -1.03, "conduction": 6.44}}, "HISS": {"GaN": {"valence": 0.0, "conduction": 4.06}, "amorphous SiO₂": {"valence": -1.33, "conduction": 7.21}}, "TASK": {"GaN": {"valence": 0.0, "conduction": 3.11}, "amorphous SiO₂": {"valence": -0.91, "conduction": 7.59}}, "r²SCAN": {"GaN": {"valence": 0.0, "conduction": 2.36}, "amorphous SiO₂": {"valence": -0.76, "conduction": 5.6}}, "G₀W₀ from HSE06, in the bulk crystal, on HSE06's scale, with no like correction to the defect's levels": {"known_error": "G₀W₀'s edges aren't shown to be better than the hybrids'. It has no vertex terms or vibrations, its gap of Si is 1.41 eV, or 26% over the 1.12 measured at room temperature, and a start from r²SCAN made seven crystals' gaps 6 to 15% narrower.", "GaN": {"valence": -0.8, "conduction": 3.11}}}, "binding_energy_eV": {"against a free H atom": {"with both in charge +3": {"HSE06": 3.85, "HISS": 3.99}, "with both in charge +2": {"HSE06": 4.28, "HISS": 4.2, "r²SCAN": 4.44}, "with both in charge +1": {"HSE06": 2.91, "HISS": 3.18, "r²SCAN": 3.09}, "with both in charge 0": {"HSE06": 4.03, "HISS": 4.57, "r²SCAN": 3.93}, "with both in charge −1": {"HSE06": 3.11, "HISS": 3.16, "r²SCAN": 3.23}, "with both in charge −2": {"HSE06": 3.59, "HISS": 4.04}, "at the valence edge": {"HSE06": 3.99, "HISS": 4.15, "r²SCAN": 4.44}, "at mid-gap": {"HSE06": 3.36, "HISS": 3.61, "r²SCAN": 3.3}, "at the conduction edge": {"HSE06": 3.32, "HISS": 3.16, "r²SCAN": 3.58}}, "against interstitial H, as found at one place 4.8 Å into the GaN": {"at the valence edge, where HSE06 gives that the charge +1": {"r²SCAN": 2.01}, "at mid-gap, where HSE06 gives that the charge +1": {"HSE06": 2.01, "r²SCAN": 2.05}, "at the conduction edge, where HSE06 gives that the charge −1": {"HSE06": 2.82, "r²SCAN": 3.23}}}, "reaction_energy_at_mid-gap_eV": {"exchanging atoms with H₂ molecules": {"HSE06": -1.09, "HISS": -1.35, "r²SCAN": -0.97}}, "effect on the gap of GaN": {"bare, it has a deep level in the gap; with the passivant, it has a deep level in the gap": ["HSE06", "HISS", "TASK", "r²SCAN"]}, "lowest_held_charges_as_the_Fermi_level_rises_through_that_gap": {"bare": {"HSE06": ["+3", "+2", "+1", "−1"], "HISS": ["+3", "+2", "+1", "−1"], "TASK": ["+1", "0", "−1"], "r²SCAN": ["+2", "+1", "0", "−1"]}, "passivated": {"HSE06": ["+2", "0"], "HISS": ["+4", "+3", "+2", "0", "−1"], "TASK": ["+2", "+1", "0", "−1"], "r²SCAN": ["+2", "0"]}}, "charge_transition_levels_eV": {"bare": {"+3/+2": {"HSE06": 0.29, "HISS": 0.58, "TASK": -0.8}, "+2/+1": {"HSE06": 0.69, "HISS": 1.44, "TASK": -0.07, "r²SCAN": 0.04}, "+1/0, which are never the lowest together in HSE06": {"HSE06": 2.68, "HISS": 3.15, "TASK": 1.98, "r²SCAN": 2.0}, "+1/−1": {"HSE06": 2.59, "HISS": 2.82, "TASK": 2.11, "r²SCAN": 2.01}, "0/−1, which are never the lowest together in HSE06": {"HSE06": 2.49, "HISS": 2.49, "TASK": 2.24, "r²SCAN": 2.02}, "−1/−2": {"HSE06": 4.69, "HISS": 5.69, "TASK": 4.29, "r²SCAN": 3.85}}, "passivated": {"+4/+3, which are never the lowest together in HSE06": {"HSE06": -0.09, "HISS": 0.16, "TASK": -1.2}, "+4/+2": {"HSE06": -0.12, "HISS": 0.27, "TASK": -1.24}, "+3/+2, which are never the lowest together in HSE06": {"HSE06": -0.14, "HISS": 0.37, "TASK": -1.27, "r²SCAN": -0.86}, "+2/+1, which are never the lowest together in HSE06": {"HSE06": 2.05, "HISS": 2.45, "TASK": 1.47, "r²SCAN": 1.39}, "+2/0": {"HSE06": 1.8, "HISS": 2.1, "TASK": 1.49, "r²SCAN": 1.28}, "+1/0, which are never the lowest together in HSE06": {"HSE06": 1.56, "HISS": 1.76, "TASK": 1.52, "r²SCAN": 1.16}, "0/−1": {"HSE06": 3.41, "HISS": 3.9, "TASK": 2.8, "r²SCAN": 2.71}, "−1/−2": {"HSE06": 4.21, "HISS": 4.82, "TASK": 3.83}}}, "agreement_of_the_functionals": {"spread_of_the_binding_energy_at_mid-gap": "0.31 eV, or 9% of HSE06's binding energy", "all_give_the_reaction_with_the_elements_one_sign": true}, "bare_at_mid-gap_in_HSE06": [{"charge": "+1", "net_spin_moment_mu_B": 0, "atoms": [{"atom": "C267", "bonds_angstrom": {"N134": 1.337, "N133": 1.433, "N131": 1.445}, "bond_angles_degrees": [116.9, 119.7, 122.3], "iao_charge": 0.48}, {"atom": "N134", "bonds_angstrom": {"C267": 1.337, "Ga119": 1.987, "Ga139": 2.071}, "bond_angles_degrees": [100.6, 111.5, 130.7], "iao_charge": -0.62, "iao_charge_in_the_clean_stack": -0.86}, {"atom": "Ga150", "bonds_angstrom": {"O241": 1.85, "N135": 1.954, "N129": 2.029, "O153": 2.035}, "bond_angles_degrees": [78.8, 101.4, 106.2, 109.4, 111.3, 139.8], "iao_charge": 1.0, "iao_charge_in_the_clean_stack": 0.95}], "new_bonds_angstrom": {"N131–C267": 1.44, "N133–C267": 1.43, "N134–C267": 1.34, "Ga150–O241": 1.85}, "broken_bonds_angstrom": {"N134–Ga150": 2.76}, "largest_move_of_a_host_atom_angstrom": {"within 5 Å": 1.56, "beyond": 0.92}, "included_correction_for_periodic_images_eV": 0.1}], "passivated_in_HSE06": [{"charge": "+4", "net_spin_moment_mu_B": 0, "atoms": [{"atom": "C267", "bonds_angstrom": {"N134": 1.353, "N131": 1.355, "O241": 1.363}, "bond_angles_degrees": [114.4, 114.5, 131.0], "iao_charge": 0.57}, {"atom": "H268", "bonds_angstrom": {"O247": 0.978}, "iao_charge": 0.42}, {"atom": "N131", "bonds_angstrom": {"C267": 1.355, "Ga144": 1.93, "Ga116": 2.287}, "bond_angles_degrees": [91.9, 107.8, 121.0], "iao_charge": -0.61, "iao_charge_in_the_clean_stack": -0.85}, {"atom": "Ga143", "bonds_angstrom": {"O229": 1.818, "N125": 1.936, "N128": 1.955}, "bond_angles_degrees": [103.5, 117.9, 119.9], "iao_charge": 0.99, "iao_charge_in_the_clean_stack": 0.97}, {"atom": "Ga136", "bonds_angstrom": {"N122": 1.892, "N129": 1.894, "N121": 1.895}, "bond_angles_degrees": [116.7, 117.8, 120.4], "iao_charge": 0.97, "iao_charge_in_the_clean_stack": 0.96}, {"atom": "O153", "bonds_angstrom": {"Si185": 1.619, "Ga150": 1.799}, "bond_angles_degrees": [132.7], "iao_charge": -0.85, "iao_charge_in_the_clean_stack": -0.81}, {"atom": "Si204", "bonds_angstrom": {"O261": 1.572, "O243": 1.575, "O265": 1.617, "O245": 1.803}, "bond_angles_degrees": [86.6, 109.0, 110.6, 111.3, 114.9, 120.5], "iao_charge": 1.82, "iao_charge_in_the_clean_stack": 1.78}, {"atom": "O241", "bonds_angstrom": {"C267": 1.363, "N133": 1.478}, "bond_angles_degrees": [115.3], "iao_charge": -0.28, "iao_charge_in_the_clean_stack": -0.87}], "new_bonds_angstrom": {"N131–C267": 1.35, "N133–O241": 1.48, "N134–C267": 1.35, "Si204–O245": 1.8, "O241–C267": 1.36, "O247–H268": 0.98}, "broken_bonds_angstrom": {"N131–Ga143": 2.37, "Ga136–O153": 3.53, "Si204–O241": 4.7}, "largest_move_of_a_host_atom_angstrom": {"within 5 Å": 1.93, "beyond": 1.32}, "localised_orbitals": [{"eV": 1.74, "spin": "both", "filling": 0.0, "share_on_the_near_atoms": 0.76, "largest_shares": {"C267": 0.31, "Ga144": 0.09, "N133": 0.08, "N134": 0.08}}], "included_correction_for_periodic_images_eV": 1.81}, {"charge": "+3", "net_spin_moment_mu_B": 1, "atoms": [{"atom": "C267", "bonds_angstrom": {"O241": 1.211, "N134": 1.442, "N131": 1.469}, "bond_angles_degrees": [118.2, 119.9, 121.9], "iao_charge": 0.56}, {"atom": "H268", "bonds_angstrom": {"O247": 0.976}, "iao_charge": 0.42}, {"atom": "N133", "bonds_angstrom": {"Ga149": 1.907, "Ga146": 1.907, "Ga118": 1.954}, "bond_angles_degrees": [114.9, 115.6, 117.3], "iao_charge": -0.59, "iao_charge_in_the_clean_stack": -0.86}, {"atom": "Ga136", "bonds_angstrom": {"N129": 1.893, "N121": 1.896, "N122": 1.897}, "bond_angles_degrees": [116.7, 117.1, 121.1], "iao_charge": 0.97, "iao_charge_in_the_clean_stack": 0.96}, {"atom": "O153", "bonds_angstrom": {"Si185": 1.614, "Ga150": 1.811}, "bond_angles_degrees": [132.4], "iao_charge": -0.86, "iao_charge_in_the_clean_stack": -0.81}, {"atom": "Si204", "bonds_angstrom": {"O261": 1.564, "O243": 1.575, "O265": 1.619, "O245": 1.813}, "bond_angles_degrees": [86.3, 107.7, 110.8, 111.9, 115.8, 119.9], "iao_charge": 1.82, "iao_charge_in_the_clean_stack": 1.78}, {"atom": "O241", "bonds_angstrom": {"C267": 1.211}, "iao_charge": -0.41, "iao_charge_in_the_clean_stack": -0.87}], "new_bonds_angstrom": {"N131–C267": 1.47, "N134–C267": 1.44, "Si204–O245": 1.81, "O241–C267": 1.21, "O247–H268": 0.98}, "broken_bonds_angstrom": {"Ga136–O153": 3.51, "Si204–O241": 4.06}, "largest_move_of_a_host_atom_angstrom": {"within 5 Å": 1.38, "beyond": 0.43}, "hirshfeld_spins": {"N133": 0.74}, "hyperfine_couplings_MHz": [{"atom": "Ga149", "isotope": "Ga-69", "isotropic": -131.2, "principal_values": [-134.6, -131.6, -127.4]}, {"atom": "N133", "isotope": "N-14", "isotropic": 40.3, "principal_values": [0.5, 0.7, 119.6]}, {"atom": "Ga118", "isotope": "Ga-69", "isotropic": -91.8, "principal_values": [-98.4, -93.7, -83.4]}, {"atom": "O241", "isotope": "O-17", "isotropic": -27.1, "principal_values": [-45.7, -17.9, -17.8]}], "localised_orbitals": [{"eV": 1.11, "spin": "down", "filling": 0.0, "share_on_the_near_atoms": 0.77, "largest_shares": {"N133": 0.66}}], "included_correction_for_periodic_images_eV": 1.09}, {"charge": "+2", "net_spin_moment_mu_B": 0, "atoms": [{"atom": "C267", "bonds_angstrom": {"N134": 1.189, "N131": 1.265}, "bond_angles_degrees": [173.4], "iao_charge": 0.37}, {"atom": "H268", "bonds_angstrom": {"N133": 1.015}, "iao_charge": 0.31}, {"atom": "Ga116", "bonds_angstrom": {"N98": 1.875, "N99": 1.887, "N102": 1.893}, "bond_angles_degrees": [113.3, 116.0, 118.3], "iao_charge": 0.9, "iao_charge_in_the_clean_stack": 0.85}, {"atom": "N131", "bonds_angstrom": {"C267": 1.265, "Ga144": 2.023, "Ga143": 2.155}, "bond_angles_degrees": [105.9, 111.8, 137.6], "iao_charge": -0.57, "iao_charge_in_the_clean_stack": -0.85}, {"atom": "N134", "bonds_angstrom": {"C267": 1.189, "Ga119": 2.018}, "bond_angles_degrees": [120.0], "iao_charge": -0.43, "iao_charge_in_the_clean_stack": -0.86}, {"atom": "Ga139", "bonds_angstrom": {"O261": 1.73, "N127": 1.904, "N132": 1.914, "O151": 2.078}, "bond_angles_degrees": [88.5, 96.5, 101.1, 104.9, 115.7, 137.3], "iao_charge": 1.03, "iao_charge_in_the_clean_stack": 0.95}, {"atom": "Ga150", "bonds_angstrom": {"O241": 1.846, "N135": 1.95, "N129": 2.008, "O153": 2.036}, "bond_angles_degrees": [80.8, 104.3, 105.9, 107.4, 108.0, 142.4], "iao_charge": 1.02, "iao_charge_in_the_clean_stack": 0.95}, {"atom": "Ga137", "bonds_angstrom": {"N124": 1.859, "N121": 1.864, "N132": 1.899}, "bond_angles_degrees": [112.9, 115.6, 123.8], "iao_charge": 0.98, "iao_charge_in_the_clean_stack": 0.98}], "new_bonds_angstrom": {"N131–C267": 1.26, "N133–H268": 1.01, "N134–C267": 1.19, "Ga139–O151": 2.08, "Ga144–O154": 2.0, "Ga150–O241": 1.85}, "broken_bonds_angstrom": {"Ga116–N131": 2.55, "N134–Ga139": 2.92, "N134–Ga150": 2.92, "Ga137–O151": 2.83}, "largest_move_of_a_host_atom_angstrom": {"within 5 Å": 1.5, "beyond": 0.83}, "included_correction_for_periodic_images_eV": 0.41, "near_atoms_angstrom": {"N134": [-0.1, 0.69, -0.83], "C267": [-0.97, -0.08, -0.56], "H268": [0.84, -1.3, -0.26], "N131": [-1.96, -0.85, -0.39], "O241": [1.36, 0.68, 1.65], "N133": [1.39, -2.03, -0.7], "Ga150": [2.38, 1.6, 0.41], "Ga119": [0.31, 1.11, -2.76], "O261": [-0.19, 2.66, 1.47], "Si204": [0.48, 1.71, 2.57], "Ga139": [-1.44, 3.01, 0.33], "N102": [-0.1, -0.69, -3.33], "Ga144": [-3.52, 0.36, 0.09], "N135": [3.51, 0.26, -0.45], "N132": [-2.87, 2.06, -0.53], "Ga116": [-1.89, -1.14, -2.92], "Ga143": [-2.32, -2.88, 0.22], "Ga146": [0.82, -3.77, 0.01], "N129": [2.37, 3.24, -0.75], "N127": [-0.62, 4.38, -0.71], "O243": [1.58, 2.64, 3.32], "N99": [-3.18, 0.18, -3.29], "O153": [3.58, 2.79, 1.53], "N98": [-2.31, -2.93, -3.29], "O151": [-2.38, 4.49, 1.45], "Ga137": [-4.24, 3.37, -0.36], "N121": [5.53, 2.67, -0.64], "N124": [-3.75, 5.11, -0.8]}}, {"charge": "+1", "net_spin_moment_mu_B": 1, "atoms": [{"atom": "C267", "bonds_angstrom": {"N131": 1.222, "N134": 1.225}, "bond_angles_degrees": [171.7], "iao_charge": 0.4}, {"atom": "H268", "bonds_angstrom": {"N133": 1.014}, "iao_charge": 0.3}, {"atom": "Ga144", "bonds_angstrom": {"N126": 1.948, "N132": 2.013, "O154": 2.133}, "bond_angles_degrees": [82.5, 104.6, 110.5], "iao_charge": 0.66, "iao_charge_in_the_clean_stack": 0.97}, {"atom": "N131", "bonds_angstrom": {"C267": 1.222, "Ga116": 2.085, "Ga143": 2.166}, "bond_angles_degrees": [97.2, 113.9, 147.3], "iao_charge": -0.5, "iao_charge_in_the_clean_stack": -0.85}, {"atom": "N134", "bonds_angstrom": {"C267": 1.225, "Ga119": 2.064, "Ga139": 2.079}, "bond_angles_degrees": [109.2, 112.4, 114.3], "iao_charge": -0.51, "iao_charge_in_the_clean_stack": -0.86}, {"atom": "Ga150", "bonds_angstrom": {"O241": 1.84, "N135": 1.947, "N129": 2.004, "O153": 2.013}, "bond_angles_degrees": [81.0, 105.7, 107.7, 109.8, 110.0, 136.3], "iao_charge": 1.01, "iao_charge_in_the_clean_stack": 0.95}, {"atom": "Ga137", "bonds_angstrom": {"N124": 1.861, "N132": 1.884, "N121": 1.905}, "bond_angles_degrees": [109.3, 117.3, 118.3], "iao_charge": 0.98, "iao_charge_in_the_clean_stack": 0.98}, {"atom": "O151", "bonds_angstrom": {"Si191": 1.623, "Ga140": 1.867}, "bond_angles_degrees": [135.4], "iao_charge": -0.85, "iao_charge_in_the_clean_stack": -0.81}], "new_bonds_angstrom": {"N131–C267": 1.22, "N133–H268": 1.01, "N134–C267": 1.22, "Ga144–O154": 2.13, "Ga150–O241": 1.84}, "broken_bonds_angstrom": {"N131–Ga144": 2.69, "N134–Ga150": 3.02, "Ga137–O151": 2.64}, "largest_move_of_a_host_atom_angstrom": {"within 5 Å": 1.5, "beyond": 0.86}, "hirshfeld_spins": {"Ga144": 0.52, "N132": 0.08}, "hyperfine_couplings_MHz": [{"atom": "Ga144", "isotope": "Ga-69", "isotropic": 4726.2, "principal_values": [4633.3, 4638.0, 4907.3]}, {"atom": "O154", "isotope": "O-17", "isotropic": -38.5, "principal_values": [-58.2, -28.7, -28.6]}, {"atom": "N132", "isotope": "N-14", "isotropic": 48.9, "principal_values": [44.8, 45.0, 57.0]}, {"atom": "N126", "isotope": "N-14", "isotropic": 20.9, "principal_values": [17.1, 17.2, 28.5]}], "localised_orbitals": [{"eV": 1.29, "spin": "up", "filling": 1.0, "share_on_the_near_atoms": 0.69, "largest_shares": {"Ga144": 0.49, "N132": 0.1, "N126": 0.08}}], "included_correction_for_periodic_images_eV": 0.11}, {"charge": "0", "net_spin_moment_mu_B": 0, "atoms": [{"atom": "C267", "bonds_angstrom": {"N134": 1.297, "O241": 1.333, "Ga150": 1.976}, "bond_angles_degrees": [111.5, 119.4, 127.6], "iao_charge": 0.24}, {"atom": "H268", "bonds_angstrom": {"N131": 1.021}, "iao_charge": 0.33}, {"atom": "N134", "bonds_angstrom": {"C267": 1.297, "Ga119": 1.96, "Ga139": 1.978}, "bond_angles_degrees": [100.5, 113.8, 134.7], "iao_charge": -0.59, "iao_charge_in_the_clean_stack": -0.86}, {"atom": "Ga150", "bonds_angstrom": {"N135": 1.914, "N129": 1.952, "C267": 1.976, "O153": 1.976}, "bond_angles_degrees": [82.6, 105.8, 111.9, 113.1, 117.2, 125.5], "iao_charge": 0.83, "iao_charge_in_the_clean_stack": 0.95}], "new_bonds_angstrom": {"N131–H268": 1.02, "N134–C267": 1.3, "Ga150–C267": 1.98, "O241–C267": 1.33}, "broken_bonds_angstrom": {"N134–Ga150": 2.73}, "largest_move_of_a_host_atom_angstrom": {"within 5 Å": 0.8, "beyond": 0.26}, "localised_orbitals": [{"eV": 0.47, "spin": "both", "filling": 1.0, "share_on_the_near_atoms": 0.67, "largest_shares": {"N133": 0.51}}, {"eV": 4.33, "spin": "both", "filling": 0.0, "share_on_the_near_atoms": 0.81, "largest_shares": {"C267": 0.38, "N134": 0.13, "O241": 0.08}}], "included_correction_for_periodic_images_eV": -0.01}, {"charge": "−1", "net_spin_moment_mu_B": 1, "atoms": [{"atom": "C267", "bonds_angstrom": {"N134": 1.293, "O241": 1.336, "Ga150": 1.971}, "bond_angles_degrees": [111.6, 119.7, 127.2], "iao_charge": 0.23}, {"atom": "H268", "bonds_angstrom": {"N131": 1.02}, "iao_charge": 0.32}, {"atom": "Ga144", "bonds_angstrom": {"N126": 1.966, "N131": 1.976, "N132": 2.026}, "bond_angles_degrees": [100.8, 102.6, 113.5], "iao_charge": 0.61, "iao_charge_in_the_clean_stack": 0.97}, {"atom": "N134", "bonds_angstrom": {"C267": 1.293, "Ga119": 1.954, "Ga139": 1.983}, "bond_angles_degrees": [101.9, 113.6, 135.2], "iao_charge": -0.58, "iao_charge_in_the_clean_stack": -0.86}, {"atom": "Ga150", "bonds_angstrom": {"N135": 1.911, "N129": 1.955, "C267": 1.971, "O153": 1.979}, "bond_angles_degrees": [82.5, 106.0, 111.1, 114.1, 117.3, 124.8], "iao_charge": 0.83, "iao_charge_in_the_clean_stack": 0.95}], "new_bonds_angstrom": {"N131–H268": 1.02, "N134–C267": 1.29, "Ga150–C267": 1.97, "O241–C267": 1.34}, "broken_bonds_angstrom": {"N134–Ga150": 2.73}, "largest_move_of_a_host_atom_angstrom": {"within 5 Å": 0.8, "beyond": 0.28}, "hirshfeld_spins": {"Ga144": 0.53}, "hyperfine_couplings_MHz": [{"atom": "Ga144", "isotope": "Ga-69", "isotropic": 3666.4, "principal_values": [3562.0, 3564.3, 3873.0]}, {"atom": "N132", "isotope": "N-14", "isotropic": 45.0, "principal_values": [41.6, 41.7, 51.7]}, {"atom": "N131", "isotope": "N-14", "isotropic": 29.1, "principal_values": [25.7, 25.8, 36.0]}, {"atom": "N126", "isotope": "N-14", "isotropic": 25.3, "principal_values": [22.6, 22.7, 30.8]}], "localised_orbitals": [{"eV": 0.9, "spin": "up", "filling": 1.0, "share_on_the_near_atoms": 0.68, "largest_shares": {"N133": 0.49}}, {"eV": 0.91, "spin": "down", "filling": 1.0, "share_on_the_near_atoms": 0.68, "largest_shares": {"N133": 0.49}}, {"eV": 2.76, "spin": "up", "filling": 1.0, "share_on_the_near_atoms": 0.64, "largest_shares": {"Ga144": 0.5, "N132": 0.09}}, {"eV": 4.77, "spin": "down", "filling": 0.0, "share_on_the_near_atoms": 0.55, "largest_shares": {"C267": 0.23, "N134": 0.08, "O241": 0.05, "Ga144": 0.05}}, {"eV": 4.79, "spin": "up", "filling": 0.0, "share_on_the_near_atoms": 0.75, "largest_shares": {"C267": 0.35, "N134": 0.13, "O241": 0.07}}], "included_correction_for_periodic_images_eV": 0.08}, {"charge": "−2", "net_spin_moment_mu_B": 0, "atoms": [{"atom": "C267", "bonds_angstrom": {"N134": 1.291, "O241": 1.336, "Ga150": 1.968}, "bond_angles_degrees": [111.2, 120.0, 127.1], "iao_charge": 0.23}, {"atom": "H268", "bonds_angstrom": {"N131": 1.019}, "iao_charge": 0.31}, {"atom": "N134", "bonds_angstrom": {"C267": 1.291, "Ga119": 1.945, "Ga139": 1.991}, "bond_angles_degrees": [102.3, 113.7, 135.5], "iao_charge": -0.57, "iao_charge_in_the_clean_stack": -0.86}, {"atom": "Ga150", "bonds_angstrom": {"N135": 1.902, "N129": 1.947, "O153": 1.962, "C267": 1.968}, "bond_angles_degrees": [83.5, 106.6, 111.6, 113.8, 115.6, 124.6], "iao_charge": 0.83, "iao_charge_in_the_clean_stack": 0.95}, {"atom": "Ga149", "bonds_angstrom": {"N133": 1.835, "N123": 1.886, "N135": 1.922}, "bond_angles_degrees": [110.9, 116.8, 122.4], "iao_charge": 0.95, "iao_charge_in_the_clean_stack": 0.98}, {"atom": "O152", "bonds_angstrom": {"Si201": 1.591, "Ga148": 1.819}, "bond_angles_degrees": [127.4], "iao_charge": -0.87, "iao_charge_in_the_clean_stack": -0.81}], "new_bonds_angstrom": {"N131–H268": 1.02, "N134–C267": 1.29, "Ga150–C267": 1.97, "O241–C267": 1.34}, "broken_bonds_angstrom": {"N134–Ga150": 2.72, "Ga149–O152": 3.09}, "largest_move_of_a_host_atom_angstrom": {"within 5 Å": 0.82, "beyond": 0.81}, "localised_orbitals": [{"eV": 1.28, "spin": "both", "filling": 1.0, "share_on_the_near_atoms": 0.66, "largest_shares": {"N133": 0.37, "N134": 0.07}}, {"eV": 3.63, "spin": "both", "filling": 1.0, "share_on_the_near_atoms": 0.62, "largest_shares": {"Ga144": 0.48, "N132": 0.08}}, {"eV": 5.19, "spin": "both", "filling": 0.0, "share_on_the_near_atoms": 0.61, "largest_shares": {"C267": 0.27, "N134": 0.1, "O241": 0.06, "Ga149": 0.04}}], "included_correction_for_periodic_images_eV": 0.42}], "hydrogen's_vibrations_in_r²SCAN": {"charge": "+2", "stretches_with_only_that_bond's_atoms_moving_per_cm": [{"bond": "N133–H268", "length_angstrom": 1.017, "with_H": {"harmonic": 3487, "anharmonic_fundamental": 3338}, "with_D": {"harmonic": 2548, "anharmonic_fundamental": 2468}}], "harmonic_modes_of_its_H_with_all_other_atoms_held_per_cm": [873, 960, 3376], "their_zero_point_energy_eV": {"H": 0.323, "D": 0.228}}, "higher_forms_with_the_passivant": {"charge +3": {"r²SCAN": [{"eV_higher": 0.09, "net_spin_moment_mu_B": 1, "new_bonds_angstrom": {"N131–C267": 1.5, "N134–C267": 1.44, "Si204–O245": 1.83, "O229–H268": 0.98, "O241–C267": 1.21}, "broken_bonds_angstrom": {"Ga136–O153": 3.51, "Si204–O241": 4.0}}, {"eV_higher": 0.23, "net_spin_moment_mu_B": 1, "new_bonds_angstrom": {"N131–C267": 1.47, "N134–C267": 1.46, "O153–H268": 0.97, "Si204–O245": 1.79, "O241–C267": 1.21}, "broken_bonds_angstrom": {"Ga136–O153": 3.56, "Si204–O241": 4.0}}, {"eV_higher": 1.09, "net_spin_moment_mu_B": 1, "new_bonds_angstrom": {"N131–C267": 1.45, "N134–C267": 1.45, "Si204–O245": 1.73, "O241–C267": 1.23, "O261–H268": 1.01}, "broken_bonds_angstrom": {"Ga136–O153": 3.6, "Si204–O241": 3.73}}]}, "charge +2": {"r²SCAN": [{"eV_higher": 0.16, "net_spin_moment_mu_B": 0, "new_bonds_angstrom": {"N131–C267": 1.37, "N133–H268": 1.01, "N134–C267": 1.39, "O241–C267": 1.33}, "broken_bonds_angstrom": {"N131–Ga143": 2.8}}, {"eV_higher": 0.27, "net_spin_moment_mu_B": 0, "new_bonds_angstrom": {"N131–H268": 1.01, "N133–C267": 1.39, "N134–C267": 1.39, "O241–C267": 1.33}, "broken_bonds_angstrom": {"N133–Ga146": 2.55}}, {"eV_higher": 0.38, "net_spin_moment_mu_B": 0, "new_bonds_angstrom": {"N131–C267": 1.42, "N133–C267": 1.41, "N134–C267": 1.41, "O241–H268": 0.96}, "broken_bonds_angstrom": {"N131–Ga143": 2.4}}, {"eV_higher": 0.46, "net_spin_moment_mu_B": 0, "new_bonds_angstrom": {"N131–C267": 1.45, "N133–C267": 1.45, "N134–C267": 1.33, "Ga150–O241": 1.85, "O247–H268": 0.98}, "broken_bonds_angstrom": {"N134–Ga150": 2.75, "Ga137–O151": 2.61}}, {"eV_higher": 0.61, "net_spin_moment_mu_B": 0, "new_bonds_angstrom": {"N131–C267": 1.39, "N134–C267": 1.4, "O241–C267": 1.32, "O247–H268": 0.98}, "broken_bonds_angstrom": {"N131–Ga143": 2.62, "Ga149–O152": 2.99}}, {"eV_higher": 0.76, "net_spin_moment_mu_B": 0, "new_bonds_angstrom": {"N131–C267": 1.51, "N134–C267": 1.47, "Si204–O245": 1.83, "O241–C267": 1.2, "O247–H268": 0.98}, "broken_bonds_angstrom": {"Ga136–O153": 3.51, "Ga149–O152": 3.0, "Si204–O241": 3.6}}, {"eV_higher": 0.96, "net_spin_moment_mu_B": 0, "new_bonds_angstrom": {"N131–C267": 1.74, "N133–C267": 1.57, "N134–C267": 1.52, "O229–H268": 0.98, "O241–C267": 1.39}}, {"eV_higher": 1.09, "net_spin_moment_mu_B": 0, "new_bonds_angstrom": {"N131–C267": 1.4, "N133–C267": 1.43, "N133–H268": 1.02, "N134–C267": 1.33, "Ga149–H155": 1.78, "Ga150–O241": 1.84}, "broken_bonds_angstrom": {"N133–Ga149": 3.4, "N134–Ga150": 2.96}}, {"eV_higher": 1.17, "net_spin_moment_mu_B": 0, "new_bonds_angstrom": {"N131–C267": 1.25, "N134–C267": 1.22, "Ga144–O154": 2.04, "Ga150–O241": 2.06, "O241–H268": 0.97}, "broken_bonds_angstrom": {"Ga116–N131": 2.46, "N134–Ga150": 2.95, "Ga137–O151": 2.6}}]}, "charge +1": {"r²SCAN": [{"eV_higher": 0.28, "net_spin_moment_mu_B": 1, "new_bonds_angstrom": {"Ga116–C267": 2.31, "N131–C267": 1.3, "N133–H268": 1.02, "N134–C267": 1.28, "Ga144–O154": 2.02, "Ga150–O241": 1.84}, "broken_bonds_angstrom": {"Ga116–N131": 2.78, "N134–Ga150": 3.23, "Ga137–O151": 2.56}}, {"eV_higher": 0.38, "net_spin_moment_mu_B": 1, "new_bonds_angstrom": {"N131–C267": 1.35, "N133–H268": 1.01, "N134–C267": 1.41, "O241–C267": 1.34}, "broken_bonds_angstrom": {"N131–Ga143": 2.61}}, {"eV_higher": 0.47, "net_spin_moment_mu_B": 1, "new_bonds_angstrom": {"N131–C267": 1.49, "N134–C267": 1.47, "O241–C267": 1.37}}, {"eV_higher": 0.72, "net_spin_moment_mu_B": 1, "new_bonds_angstrom": {"N133–H268": 1.02, "N134–C267": 1.3, "Ga150–C267": 1.99, "O241–C267": 1.34}, "broken_bonds_angstrom": {"N134–Ga150": 2.78}}, {"eV_higher": 1.52, "net_spin_moment_mu_B": 1, "new_bonds_angstrom": {"N131–C267": 1.31, "O241–C267": 1.29, "C267–H268": 1.09}, "broken_bonds_angstrom": {"Ga116–N131": 3.52, "Ga136–O153": 2.89, "Ga149–O152": 3.12}}]}, "charge 0": {"HSE06": [{"eV_higher": 0.19, "net_spin_moment_mu_B": 0, "new_bonds_angstrom": {"N131–C267": 1.33, "N133–H268": 1.02, "N134–C267": 1.33, "Ga144–O154": 2.1, "Ga144–C267": 2.06, "Ga150–O241": 1.83}, "broken_bonds_angstrom": {"N131–Ga144": 2.76, "N134–Ga150": 3.39, "Ga137–O151": 2.65}}], "r²SCAN": [{"eV_higher": 0.04, "net_spin_moment_mu_B": 0, "new_bonds_angstrom": {"N133–H268": 1.02, "N134–C267": 1.3, "Ga150–C267": 1.96, "O241–C267": 1.34}, "broken_bonds_angstrom": {"N134–Ga150": 2.71}}, {"eV_higher": 0.09, "net_spin_moment_mu_B": 0, "new_bonds_angstrom": {"N131–C267": 1.33, "N133–H268": 1.02, "N134–C267": 1.33, "Ga144–O154": 2.12, "Ga144–C267": 2.07, "Ga150–O241": 1.84}, "broken_bonds_angstrom": {"N131–Ga144": 2.76, "N134–Ga150": 3.36, "Ga137–O151": 2.6}}, {"eV_higher": 0.2, "net_spin_moment_mu_B": 0, "new_bonds_angstrom": {"Ga116–C267": 2.02, "N131–C267": 1.35, "N133–H268": 1.02, "N134–C267": 1.34, "Ga144–O154": 2.05, "Ga150–O241": 1.84}, "broken_bonds_angstrom": {"Ga116–N131": 2.86, "N134–Ga150": 3.35, "Ga137–O151": 2.58}}, {"eV_higher": 0.82, "net_spin_moment_mu_B": 0, "new_bonds_angstrom": {"N131–C267": 1.58, "N134–C267": 1.54, "O241–C267": 1.4, "C267–H268": 1.08}}, {"eV_higher": 0.99, "net_spin_moment_mu_B": 0, "new_bonds_angstrom": {"N131–C267": 1.23, "N133–H268": 1.02, "N134–C267": 1.23, "Ga150–O241": 1.85}, "broken_bonds_angstrom": {"N131–Ga144": 2.72, "N134–Ga150": 3.05, "Ga137–O151": 2.59}}, {"eV_higher": 1.05, "net_spin_moment_mu_B": 0, "new_bonds_angstrom": {"N131–C267": 1.31, "O241–C267": 1.28, "C267–H268": 1.09}, "broken_bonds_angstrom": {"Ga116–N131": 3.49, "Ga136–O153": 2.91, "Ga149–O152": 3.22}}, {"eV_higher": 1.35, "net_spin_moment_mu_B": 0, "new_bonds_angstrom": {"N134–C267": 1.3, "Ga150–C267": 1.97, "O238–H268": 0.98, "O241–C267": 1.35}, "broken_bonds_angstrom": {"N134–Ga150": 2.67, "Ga149–O152": 3.07}}, {"eV_higher": 1.44, "net_spin_moment_mu_B": 0, "new_bonds_angstrom": {"N131–C267": 1.33, "N133–H268": 1.01, "N134–C267": 1.43, "O241–C267": 1.35}, "broken_bonds_angstrom": {"N131–Ga144": 2.56}}, {"eV_higher": 1.51, "net_spin_moment_mu_B": 0, "new_bonds_angstrom": {"Ga116–C267": 2.03, "N131–C267": 1.35, "N134–C267": 1.35, "Ga144–O154": 2.07, "Ga150–O241": 2.06, "O241–H268": 0.98}, "broken_bonds_angstrom": {"Ga116–N131": 2.88, "N134–Ga150": 3.34, "Ga137–O151": 2.55}}, {"eV_higher": 2.74, "net_spin_moment_mu_B": 0, "new_bonds_angstrom": {"Ga116–C267": 2.01, "N131–C267": 1.35, "N132–H268": 1.02, "N134–C267": 1.34, "Ga144–O154": 2.0, "Ga150–O241": 1.83}, "broken_bonds_angstrom": {"Ga116–N131": 2.87, "Ga117–N132": 3.08, "N134–Ga150": 3.44}}, {"eV_higher": 2.84, "net_spin_moment_mu_B": 0, "new_bonds_angstrom": {"N102–H268": 1.03, "Ga116–C267": 2.0, "N131–C267": 1.35, "N134–C267": 1.33, "Ga144–O154": 2.05, "Ga150–O241": 1.83}, "broken_bonds_angstrom": {"Ga116–N131": 2.74, "N134–Ga150": 3.31, "Ga137–O151": 2.54}}]}, "charge −1": {"r²SCAN": [{"eV_higher": 1.79, "net_spin_moment_mu_B": 1, "new_bonds_angstrom": {"N131–C267": 1.4, "N133–C267": 1.51, "N134–C267": 1.49, "O241–H268": 0.97}, "broken_bonds_angstrom": {"N131–Ga144": 2.48, "Ga137–O151": 2.61, "Ga150–O153": 3.08}}, {"eV_higher": 1.85, "net_spin_moment_mu_B": 1, "new_bonds_angstrom": {"N131–C267": 1.39, "N133–C267": 1.51, "N134–C267": 1.48, "Ga150–O241": 1.87, "O229–H268": 0.98}, "broken_bonds_angstrom": {"N131–Ga144": 2.48, "Ga137–O151": 2.81, "Ga150–O153": 3.02}}, {"eV_higher": 1.98, "net_spin_moment_mu_B": 1, "new_bonds_angstrom": {"N131–C267": 1.4, "N133–C267": 1.52, "N134–C267": 1.51, "Ga150–O241": 1.89, "O261–H268": 1.01}, "broken_bonds_angstrom": {"N131–Ga144": 2.47, "Ga137–O151": 2.9, "Ga150–O153": 2.98}}, {"eV_higher": 2.03, "net_spin_moment_mu_B": 1, "new_bonds_angstrom": {"N131–C267": 1.4, "N133–C267": 1.54, "N134–C267": 1.48, "Ga150–O241": 1.87, "O247–H268": 0.98}, "broken_bonds_angstrom": {"N131–Ga144": 2.48, "Ga137–O151": 2.77, "Ga150–O153": 3.07}}]}}, "charges_tried_and_not_held_with_the_passivant": {"HSE06": {"−3": "an electron lay in the stack's own empty states, wholly or in part"}, "r²SCAN": {"+4": "a hole lay in the stack's own filled states, wholly or in part", "−2": "an electron lay in the stack's own empty states, wholly or in part"}}, "run_times": ["r²SCAN relaxation in our DFT code, 28 runs (266 to 267 atoms): 59 to 561 s each on 16 vCPUs (AMD EPYC, Intel Xeon).", "search of the defect's forms with the learned potential PET-MAD, 6 runs (266 to 267 atoms): 480 to 942 s each on 16 vCPUs (AMD EPYC).", "r²SCAN single point with a search for lower states in our DFT code, 4 runs (266 to 267 atoms): 203 to 272 s each on 16 vCPUs (AMD EPYC).", "r²SCAN rough single points on the proposed forms in our DFT code, 25 runs (266 to 267 atoms): 83 to 204 s each on 16 vCPUs (AMD EPYC, AMD EPYC 9755, Intel Xeon 6975P-C).", "r²SCAN relaxation in our DFT code, 121 runs (266 to 267 atoms): 12 to 40 s each on one H100.", "relaxations with a learned potential, and not DFT, 23 runs (266 to 267 atoms): 4 to 26 s each on one shared H100.", "r²SCAN single point with a search for lower states in our DFT code, 15 runs (266 to 267 atoms): 13 to 34 s each on one H100.", "HSE06 relaxation in our DFT code (266 atoms): 371 s on 16 vCPUs (AMD EPYC).", "HSE06 single point with a search for lower states in our DFT code, 3 runs (266 to 267 atoms): 37 to 42 s each on one H200.", "HSE06 relaxation in our DFT code, 24 runs (266 to 267 atoms): 17 to 41 s each on one H100.", "HSE06 single point with a search for lower states in our DFT code, 15 runs (266 to 267 atoms): 40 to 56 s each on one H100.", "HISS single point with a search for lower states in our DFT code, 13 runs (266 to 267 atoms): 55 to 79 s each on one H100.", "HISS single point with a search for lower states in our DFT code (266 atoms): 93 s on one H200.", "TASK single point with a search for lower states in our DFT code, 13 runs (266 to 267 atoms): 13 to 19 s each on one H100.", "TASK single point with a search for lower states in our DFT code (266 atoms): 142 s on 16 vCPUs (AMD EPYC).", "r²SCAN displacements of hydrogen in our DFT code (267 atoms): 954 s on 16 vCPUs (Intel Xeon Platinum 8488C).", "HSE06 relaxation in our DFT code, 4 runs (267 atoms): 19 to 29 s each on one H200."]}